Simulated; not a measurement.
{"formula": "ZnFeSn2O6", "space_group": "P1", "property": "infrared spectrum", "method": {"name": "r²SCAN+U (U = 2.5 eV on Fe), from the harmonic vibrations at Γ and the Born charges, with those charges from Berry phases, and with the electronic permittivity in HSE06", "program": "dft", "known_error": "In our tests of r²SCAN on 200 measured infrared and Raman lines of 41 crystals, half of the frequencies were within 1.6% and nine in ten within 7%, soft ones worst, but no intensity was compared with a measurement; none of those tests was on a magnet."}, "notes": ["In our tests HSE06's electronic permittivity was 5% below the measured one in MnO, and 7 to 25% below PBEsol+U's in four oxides.", "By symmetry, the optical modes are 27A, seen in both Raman and infrared spectra.", "The lines are at their harmonic, transverse frequencies. Stability away from Γ wasn't calculated. Intensities are areas, averaged over directions and for a mole of the formula as it's written. A relative one has the largest as 100. Only the main shares of the kinetic energy are given.", "The values leave out spin–orbit coupling.", "The remaining notes are on the crystal's structure and ground state.", "In our tests on oxides, the gap in r²SCAN with a U missed measured ones by 0.5 eV on average, and was about as often too wide as too narrow.", "r²SCAN+U can choose the wrong magnetic order, or give one to a crystal that really has none.", "With a U, an order of the d orbitals can distort a crystal far more than it really does."], "caution": "Some of these results are doubtful; see the notes after them.", "structure": {"cell": {"a": 5.286, "b": 5.332, "c": 5.591, "alpha": 91.9, "beta": 116.69, "gamma": 119.45}, "sites": [["Zn", "1a", 0, 0, 0], ["Fe", "1a", 0.4547, 0.7175, 0.178], ["Sn", "1a", 0.0335, 0.5078, 0.5464], ["Sn", "1a", 0.4326, 0.2068, 0.645], ["O", "1a", 0.2329, 0.797, 0.3567], ["O", "1a", 0.2347, 0.9177, 0.8388], ["O", "1a", 0.527, 0.601, 0.8465], ["O", "1a", 0.5495, 0.4022, 0.3572], ["O", "1a", 0.9176, 0.3042, 0.8366], ["O", "1a", 0.9525, 0.1221, 0.3519]], "relaxed_in": "r²SCAN+U (U = 2.5 eV on Fe)", "starting_structure": "a calculated one, made by putting other elements into a structure from the Materials Project or the Crystallography Open Database and relaxing it with the learned potential PET-OMat"}, "values": {"infrared_active_lines": 27, "strongest_line_cm-1": 466, "its_intensity_km_per_mol": 952, "total_intensity_km_per_mol": 6590, "highest_polar_longitudinal_frequency_cm-1": 671, "lines": [{"frequency_cm-1": 117, "symmetry": "A", "relative_intensity": 4, "raman_active": true, "kinetic_energy": "Zn 50%, Sn 32%"}, {"frequency_cm-1": 160, "symmetry": "A", "relative_intensity": 5, "raman_active": true, "kinetic_energy": "Zn 70%, Sn 19%"}, {"frequency_cm-1": 164, "symmetry": "A", "relative_intensity": 17, "raman_active": true, "kinetic_energy": "Sn 54%, Zn 34%"}, {"frequency_cm-1": 175, "symmetry": "A", "relative_intensity": 3, "raman_active": true, "kinetic_energy": "Zn 58%, Fe 19%, Sn 16%"}, {"frequency_cm-1": 187, "symmetry": "A", "relative_intensity": 2, "raman_active": true, "kinetic_energy": "Fe 62%, Sn 23%"}, {"frequency_cm-1": 197, "symmetry": "A", "relative_intensity": 12, "raman_active": true, "kinetic_energy": "Fe 68%, Sn 17%"}, {"frequency_cm-1": 212, "symmetry": "A", "relative_intensity": 35, "raman_active": true, "kinetic_energy": "Fe 58%, O 19%, Sn 19%"}, {"frequency_cm-1": 233, "symmetry": "A", "relative_intensity": 0, "raman_active": true, "kinetic_energy": "O 51%, Sn 46%"}, {"frequency_cm-1": 246, "symmetry": "A", "relative_intensity": 2, "raman_active": true, "kinetic_energy": "O 49%, Sn 46%"}, {"frequency_cm-1": 285, "symmetry": "A", "relative_intensity": 3, "raman_active": true, "kinetic_energy": "O 47%, Sn 42%"}, {"frequency_cm-1": 294, "symmetry": "A", "relative_intensity": 6, "raman_active": true, "kinetic_energy": "O 46%, Sn 35%"}, {"frequency_cm-1": 310, "symmetry": "A", "relative_intensity": 74, "raman_active": true, "kinetic_energy": "O 87%"}, {"frequency_cm-1": 319, "symmetry": "A", "relative_intensity": 57, "raman_active": true, "kinetic_energy": "O 81%"}, {"frequency_cm-1": 330, "symmetry": "A", "relative_intensity": 59, "raman_active": true, "kinetic_energy": "O 68%, Sn 26%"}, {"frequency_cm-1": 378, "symmetry": "A", "relative_intensity": 4, "raman_active": true, "kinetic_energy": "O 98%"}, {"frequency_cm-1": 412, "symmetry": "A", "relative_intensity": 7, "raman_active": true, "kinetic_energy": "O 98%"}, {"frequency_cm-1": 418, "symmetry": "A", "relative_intensity": 49, "raman_active": true, "kinetic_energy": "O 94%"}, {"frequency_cm-1": 440, "symmetry": "A", "relative_intensity": 71, "raman_active": true, "kinetic_energy": "O 93%"}, {"frequency_cm-1": 466, "symmetry": "A", "relative_intensity": 100, "raman_active": true, "kinetic_energy": "O 91%"}, {"frequency_cm-1": 486, "symmetry": "A", "relative_intensity": 93, "raman_active": true, "kinetic_energy": "O 92%"}, {"frequency_cm-1": 515, "symmetry": "A", "relative_intensity": 40, "raman_active": true, "kinetic_energy": "O 95%"}, {"frequency_cm-1": 522, "symmetry": "A", "relative_intensity": 42, "raman_active": true, "kinetic_energy": "O 94%"}, {"frequency_cm-1": 534, "symmetry": "A", "relative_intensity": 2, "raman_active": true, "kinetic_energy": "O 96%"}, {"frequency_cm-1": 595, "symmetry": "A", "relative_intensity": 3, "raman_active": true, "kinetic_energy": "O 99%"}, {"frequency_cm-1": 607, "symmetry": "A", "relative_intensity": 0, "raman_active": true, "kinetic_energy": "O 97%"}, {"frequency_cm-1": 612, "symmetry": "A", "relative_intensity": 0, "raman_active": true, "kinetic_energy": "O 97%"}, {"frequency_cm-1": 634, "symmetry": "A", "relative_intensity": 0, "raman_active": true, "kinetic_energy": "O 99%"}]}, "ground_state": {"method": "r²SCAN+U", "program": "dft", "energy_above_hull_meV_per_atom": 42, "magnetic_order": "antiferromagnetic", "kind_of_order_is_decided_in_this_method": false}, "notes_on_the_results": {"notes": ["The second strongest line, at 486 cm⁻¹, is 93% as strong as the strongest, so a small error could make them change places.", "The Born charges, as means over directions and each element's atoms, are 2.48 for Zn, 2.42 for Fe, 3.98 for Sn and −2.14 for O. A line's dipole needn't follow from the mean Born charges, since their principal values run from −2.61 to −1.56 for O.", "The remaining notes are on the crystal's structure and ground state.", "The crystal's relaxation began in space group R3 with 10 atoms in the primitive cell, and didn't keep that symmetry.", "The lowest calculated mixture of competing phases rests on the fitted energy of Fe, with which that metal's compounds are usually off by 0.1 eV for each of its atoms, and seldom by over 0.3. Alloys and other metal-rich compounds of Fe are left out in r²SCAN+U, and one of them might lower the mixture.", "The magnetic order is undecided, since the lowest states are too close to rank with confidence.", "The gap depends on the order: in r²SCAN+U and on the same k-points, another state, with a net moment of 4.0 μB per formula unit, has a gap that is 0.08 eV narrower."]}, "run_times": {"this_property": ["r²SCAN+U finite-difference Γ-point phonons with their ground state (20 atoms, 168 k-points, spin-polarised): 39 min on 16 vCPUs (AMD EPYC).", "r²SCAN+U single point with Berry-phase polarisation, 61 runs (20 atoms, 196 k-points, spin-polarised): 55 s to 1.9 min each on 16 vCPUs (AMD EPYC), summing to 80 min.", "HSE06 single point (20 atoms, 32 k-points, spin-polarised): 11 min on 16 vCPUs (AMD EPYC).", "HSE06 DFPT permittivity and Born charges with their ground state (20 atoms, 32 k-points, spin-polarised): 56 min on 32 vCPUs (AMD EPYC).", "Together these used 65 vCPU-hours."]}}